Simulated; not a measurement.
{"formula": "Ca2CuO3", "space_group": "Immm", "property": "the elastic constants, and the bulk, shear and Young's moduli, in a hybrid", "method": {"name": "small strains in a hybrid, starting from the crystal as relaxed in r²SCAN0", "program": "dft", "run_in": "r²SCAN0", "as_run": ["The DFT code strained the relaxed crystal in r²SCAN0. Its stresses aren't corrected for its coarse k-mesh, since we make no such correction for a magnetic insulator."], "by_quantity": ["bulk modulus: r²SCAN0, Hill's mean"], "in_general": "The crystal is strained slightly along each independent direction, in the hybrid that relaxed it and its own magnetic order. Each cell's atoms are relaxed on a coarse k-mesh, and r²SCAN's change of stress on a fine one corrects for that, except in a magnetic or correlated insulator, or where a strain nearly closes r²SCAN's gap. The moduli are Hill's means at 0 K. The DFT code relaxes the crystal and each strained cell's atoms, and gives the stresses. Our own scripts combine them and fit the constants."}, "notes": ["The DFT code strained the relaxed crystal in r²SCAN0. Its stresses aren't corrected for its coarse k-mesh, since we make no such correction for a magnetic insulator."], "values": {"bulk_modulus_in_GPa": 131, "shear_modulus_in_GPa": 76, "Young's_modulus_in_GPa": 190}, "structure": {"cell": {"a": 3.232, "b": 3.747, "c": 12.177}, "sites": [["Ca", "4i", 0, 0, 0.3492], ["Cu", "2a", 0, 0, 0], ["O", "2d", 0.5, 0, 0.5], ["O", "4i", 0, 0, 0.1601]], "relaxed_in": "r²SCAN0", "starting_structure": "a measured one from the Crystallography Open Database"}, "notes_on_the_results": {"notes": ["Elastic constants in GPa (atoms relaxed under strains of about 1%, x along a and y in the plane of a and b, averaged over magnetic domains): C₁₁ = 204, C₁₂ = 40.2, C₁₃ = 47.4, C₂₂ = 307, C₂₃ = 128, C₃₃ = 288, C₄₄ = 126, C₅₅ = 47.2, C₆₆ = 45.3.", "A polycrystal, by Hill's mean: bulk modulus 131 GPa, shear modulus 75.6 GPa, Young's modulus 190 GPa, Poisson's ratio 0.26."]}, "run_times": {"this_calculation": ["r²SCAN0 relaxation in a fixed cell for the elastic constants, 9 runs (12 atoms, 36 k-points, spin-polarised): from 18 s (2 steps) to 34 s (4 steps) on 16 vCPUs, summing to 3.6 min."]}}